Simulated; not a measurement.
{"formula": "La2MnAgN", "space_group": "P4/mmm", "property": "Bader charges", "method": {"name": "r²SCAN, with Bader's analysis of the density", "program": "our DFT code", "known_error": "In our tests on over 100 crystals, our DFT code's and VASP's mean charges of an element differed by 0.01 e in the median, and by about 0.3 e at most, in perchlorates, where our DFT code's match a calculation with all the electrons."}, "notes": ["A Bader charge is not an oxidation state: in a salt it's usually smaller, and in an alloy it also counts how the atoms share the space.", "Our own script averages the atoms' charges, and gives any maximum of the density on a bond between two like atoms of a non-metal or metalloid to those atoms.", "Electrons between the atoms, as in an electride, count as an atom's unless the density has a maximum there.", "The remaining notes are on the crystal's structure and ground state.", "r²SCAN can give a metal moments that are too large, or that the real one lacks, and can choose the wrong order."], "structure": {"cell": {"a": 5.317, "c": 3.818}, "sites": [["La", "2e", 0, 0.5, 0.5], ["Mn", "1a", 0, 0, 0], ["Ag", "1c", 0.5, 0.5, 0], ["N", "1b", 0, 0, 0.5]], "relaxed_in": "r²SCAN", "starting_structure": "a calculated one from the Alexandria database"}, "values": {"mean_charges_e": {"La": 1.4, "Mn": 0.23, "Ag": -1.29, "N": -1.74}, "mean_basin_volumes_Å3": {"La": 23.0, "Mn": 18.6, "Ag": 29.8, "N": 13.5}}, "ground_state": {"method": "r²SCAN", "program": "our DFT code", "energy_above_hull_meV_per_atom": 3, "magnetic_order": "antiferromagnetic"}, "run_times": {"this_property": ["Our DFT code, r²SCAN single point with Bader charges (10 atoms, 512 k-points, spin-polarised): 17 s on 16 vCPUs (AMD EPYC)."]}}